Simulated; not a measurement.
{"formula": "Zr(O2)(SO4)", "space_group": "Pnma", "property": "orbital make-up of the electronic states", "method": {"name": "r²SCAN, with Löwdin's projections of the states", "program": "our DFT code", "known_error": "In our tests on 61 crystals, our DFT code and VASP agreed within 0.05 eV on a centre and 1 point on a share nine times in ten, but another choice of orbitals often changes a share by 10 to 60% of itself, and typically moves a centre by 0.1 eV, or by 0.3 for an early metal's d and 0.7 for a metal's p."}, "notes": ["Our DFT code projects the states on free atoms' orbitals, made orthogonal by Löwdin's method, and our own script averages over energy, so counts and shares are approximate.", "A shell's centre is the mean energy of the middle 80% of its filled states, over all its element's atoms, and its marks are the means around their 10% and 90% points. Its count includes its share of the bonds, so a formally empty shell has one too.", "What a shell has below the lowest energy that is counted, as in the 2s bands of N, O and F, is left out, so its count can be short.", "Energies are from the valence-band top, and states are counted down to −12 eV. A shell may have gaps between its marks, so its centre is a mean and needn't be a level. Weight in a distant band can pull a mark far out, and the centre too.", "The shares of the highest filled and the lowest empty state are means over any states that are degenerate with them. Those within 0.3 eV can differ, since a flatter band nearby can outweigh that state.", "The rest of the states lies in shells that aren't named, such as most elements' outer s, or in no orbital, as between the atoms. Most metals' empty p shells aren't projected on, so their neighbours' counts and shares take in part of that weight.", "The remaining notes are on the crystal's structure and ground state.", "The gap in r²SCAN is typically 20 to 30% too narrow, by our tests."], "structure": {"cell": {"a": 11.405, "b": 5.681, "c": 6.858}, "sites": [["Zr", "4c", 0.0705, 0.25, 0.1661], ["S", "4c", 0.3557, 0.25, 0.9544], ["O", "4c", 0.2525, 0.25, 0.0811], ["O", "4c", 0.4622, 0.25, 0.0749], ["O", "8d", 0.053, 0.0005, 0.9356], ["O", "8d", 0.1469, 0.5387, 0.331]], "relaxed_in": "r²SCAN", "starting_structure": "a calculated one from the Alexandria database"}, "values": {"filled_shells": {"Zr 4d": {"electrons_per_atom": 1.7, "centre_eV": -5.41, "lower_mark_eV": -9.1, "upper_mark_eV": -2.7}, "S 3p": {"electrons_per_atom": 1.2, "centre_eV": -7.95, "lower_mark_eV": -8.7, "upper_mark_eV": -4.6}, "O 2p": {"electrons_per_atom": 4.7, "centre_eV": -4.39, "lower_mark_eV": -8.3, "upper_mark_eV": -1.6}}, "shares_within_0.3_eV_of_the_valence_band_top_percent": {"O 2p": 99, "Zr 4d": 1, "the rest": 1}, "shares_within_0.3_eV_of_the_conduction_band_bottom_percent": {"Zr 4d": 90, "O 2p": 5, "S 3p": 2, "the rest": 3}, "shares_of_the_highest_filled_state_percent": {"O 2p": 100}, "shares_of_the_lowest_empty_state_percent": {"Zr 4d": 91, "O 2p": 3, "S 3p": 3, "the rest": 3}}, "ground_state": {"method": "r²SCAN", "program": "our DFT code", "energy_above_hull_meV_per_atom": 91, "magnetic_order": "none"}, "run_times": {"this_property": ["Our DFT code, r²SCAN single point with density of states (32 atoms, 60 k-points, 400-point k-mesh for the density of states): 42 s on 16 vCPUs (AMD EPYC)."]}}